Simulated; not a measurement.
{"formula": "MoNiB", "space_group": "Pnma", "property": "optical response and colour of a metal", "method": {"name": "r²SCAN", "program": "dft", "known_error": "In our tests on 21 metals, its reflectance near 633 nm missed the measured one by 4 percentage points in the median, but by 19 to 28 in copper, TiN and AuAl₂, and in an earlier test by 38 in VN."}, "notes": ["The spectrum is that of independent particles, without local fields or spin–orbit coupling. The free electrons' damping isn't calculated, but taken as 0.1 eV. The transitions between bands are smeared by 0.1 eV, and their lifetimes, which would smooth peaks and dips, are left out.", "A reflectance is a flat surface's at normal incidence, and the colour is that of its mirror reflection in daylight. They and ε are means over polarisations. The film is free-standing and has that mean ε, and the sunlight is AM1.5G. The sphere is far smaller than the wavelength, and a value for a range is a mean over photon energy.", "The lowest plasmon is taken as the first energy at which ε₁ rises through zero with an ε₂ under 2, or under 5 if that zero is sharp. The strongest peak of energy loss can lie far higher. Over 8 eV ε₁ often grazes zero, so the plasmon can be many eV wide, and another zero could have counted. Its energy hasn't been tested against measurement."], "structure": {"cell": {"a": 5.714, "b": 3.246, "c": 6.601}, "sites": [["Mo", "4c", 0.0286, 0.25, 0.169], ["Ni", "4c", 0.1453, 0.25, 0.5572], ["B", "4c", 0.2721, 0.25, 0.871]], "relaxed_in": "r²SCAN", "starting_structure": "a calculated one from the Alexandria database"}, "values": {"unscreened_plasma_energy_of_free_electrons_eV": 3.12, "polarisation_of_plasmon_and_onset": "none, as they are those of the mean ε", "lowest_plasmon_eV": 23.8, "interband_onset_eV": null, "reflectance_percent": {"450 nm": 55, "550 nm": 58, "633 nm": 57, "650 nm": 57}, "permittivity_at_633_nm": {"ε1": 6.6, "ε2": 31}, "interband_ε2": {"0.5 eV": 60, "0.75 eV": 39, "1 eV": 32, "1.25 eV": 37, "1.5 eV": 37, "2 eV": 31, "3 eV": 21, "5 eV": 14}, "colour_CIELAB": {"L*": 80, "a*": 0, "b*": 2, "C*": 2}, "sunlight_absorbed_by_an_opaque_piece_percent": 41, "daylight_through_a_10_nm_film_percent": 15, "width_of_hyperbolic_range_eV": 0.0, "absorption_of_a_small_sphere_in_water_um2_per_um3": {"400 to 700 nm": 10, "700 to 1350 nm": 3.4}, "mean_interband_ε2_from_800_to_2500_nm": 38}, "ground_state": {"method": "r²SCAN", "program": "dft", "energy_above_hull_meV_per_atom": 15, "magnetic_order": "none"}, "notes_on_the_results": {"notes": ["The mean ε₁ first rises through zero at 0.71 eV, but with an ε₂ of 44 that is too damped to count as a plasmon. The lowest zero that is sharp, or has little loss, is the plasmon at 23.80 eV.", "The mean ε₂ of the transitions between bands is already over 1 at 0.3 eV, the lowest energy that is looked at, so no onset is given. A clear window, in which it stays under 1 just above the plasmon, is looked for only where the plasmon lies under 5 eV.", "At 633 nm, depending on the polarisation, it reflects 55% along a, 55% along b and 62% along c, a contrast of 8 points by the unrounded values.", "The absorption of a small sphere of it in water has no strong, clear peak between 0.5 and 5 eV, but rises to 37 μm² per μm³ by 5 eV. The sphere's plasmon needs ε₁ near −3.5 and a small ε₂.", "From 2.11 eV to 4.18 eV, ε₁ is negative for one polarisation and positive for another, and that is the widest of several such stretches. But to count as hyperbolic it has to be larger in size than ε₂ in both, and no such range is 0.05 eV wide. Within that stretch it comes nearest at 2.94 eV, where ε is 1.5 + 19i along a, 2.6 + 21i along b and −3.0 + 24i along c."]}, "run_times": {"this_property": ["r²SCAN single point with independent-particle optics (12 atoms, 500 k-points, 154 bands, k·p interpolation between the k-points): 2.6 min on 4 vCPUs (AMD EPYC)."]}}